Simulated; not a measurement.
{"material": "amorphous Ti₇₇Ta₁₃Bi₅Ga₅ oxide", "family": "optical oxide films and glasses", "design": {"base": "Ti", "second": "Ta", "second_percent": 13, "third": "Bi", "third_percent": 5, "fourth": "Ga", "fourth_percent": 5}, "nominal_atomic_percent": {"Bi": 1.66, "Ga": 1.66, "O": 66.83, "Ta": 4.31, "Ti": 25.54}, "method": "One cell of this glass, which learned potentials quenched from the melt and DFT then relaxed. One cell's values scatter about the glass's. Springs kept the hot anions from pairing. So fast a quench leaves more disorder than a real glass has, and the composition may really crystallise or unmix. VASP then calculated the cells in r²SCAN+rVV10 at one k-point, without spin. A cell counts as relaxed if no force is over 0.15 eV/Å. A learned potential proposes how the ions follow a strain or a field, and directions in which it slides are pinned. That can leave one cell's modulus a fifth too high. The moduli are Voigt's averages, an upper bound. Neighbours are counted within 1.32 times the cation's usual distance to its three nearest anions, and their means are over the cations. The mean bond length averages each kind of bond's median. The formation energy is from the elements' crystals and molecules, whose runs had their own cutoff and k-meshes, with no correction. The electrons' responses are plain r²SCAN's. The spectrum is of independent electrons on a finer mesh, with the empty bands raised by HSE06's shift. Tauc's line is fitted where α is 30,000 to 200,000 per cm, and no gap is given where it ends well below the cells' lowest transitions. The index is at 633 nm, from ε∞ in a finite field, with that spectrum's dispersion.", "check_against_measurements": {"summary": "Against measurements on dense films and bulk glasses of oxides and oxynitrides, this method's mean error, and its root-mean-square error in a change, were: density 1% low and 5% (45 cases); Young's modulus 18% low and 21% (29 cases); index 1% high and 3% (34 cases); dielectric constant κ 3% low and 37% (76 cases); Tauc gap 13% low and 23% (31 cases, and 1 with no value). Over amorphous materials of all sorts, they were 1% high and 2% for 50 bond lengths, and 1% high and 13% for 53 coordination numbers. No formation energy or thermal conductivity was compared.", "properties": {"density": {"bar": "met", "least_change_taken_as_resolved": "12%"}, "Young's modulus": {"bar": "missed, with an error in a change of 21% (23% among films), against a bar of 11% and 64% for predicting no change", "least_change_taken_as_resolved": "26%"}, "refractive index": {"bar": "missed, with an error in a change of 4.1% among films, against a bar of 3.5% and 19% for predicting no change", "least_change_taken_as_resolved": "7%"}, "dielectric constant κ": {"bar": "missed, with an error in a change of 37% (45% among films), against a bar of 15% and 90% for predicting no change", "least_change_taken_as_resolved": "57%"}, "Tauc gap": {"bar": "missed, with an error in a change of 23%, against a bar of 9% and 39% for predicting no change", "least_change_taken_as_resolved": "26%"}, "mean bond length": {"bar": "missed, with an error in a change of 2.7% among films, against a bar of 2% and 22% for predicting no change", "least_change_taken_as_resolved": "4%"}, "mean coordination number": {"bar": "missed, with an error in a change of 13% (15% among films), against a bar of 10% and 69% for predicting no change", "least_change_taken_as_resolved": "17%"}}}, "atoms_in_the_cell": {"Bi": 1, "Ga": 2, "O": 69, "Ta": 5, "Ti": 26}, "density_g_per_cm3": 4.781, "youngs_modulus_gpa": 96.916, "mean_coordination": 5.559, "mean_bond_length_angstrom": 1.954, "formation_energy_ev_per_atom": -3.118, "static_dielectric_constant": 24.936, "refractive_index": 2.311, "tauc_gap_ev": 4.143, "bulk_modulus_gpa": 81.426, "shear_modulus_gpa": 37.229, "electronic_dielectric_constant": 5.041, "hse06_gap_between_levels_at_gamma_ev": 4.218, "failures": [], "structure_from_the_learned_potential": {"cubic_cell_side_angstrom": 10.777, "positions_angstrom": {"Bi": [[4.127, 7.899, 3.393]], "Ga": [[6.853, 9.84, 0.018], [6.612, 9.643, 6.668]], "O": [[2.426, 1.739, 5.659], [0.758, 1.076, 9.133], [5.974, 3.307, 2.379], [10.292, 9.425, 5.018], [8.717, 10.055, 10.645], [10.18, 4.522, 2.79], [9.398, 6.902, 1.221], [4.979, 9.816, 2.867], [1.799, 3.149, 7.534], [2.27, 8.34, 2.317], [2.475, 8.778, 5.199], [6.263, 1.373, 4.047], [6.949, 9.592, 4.861], [1.325, 5.675, 1.393], [0.072, 0.736, 6.526], [3.69, 1.549, 3.06], [7.896, 8.557, 7.343], [7.3, 3.986, 4.652], [8.696, 4.569, 10.43], [5.675, 4.152, 0.053], [4.86, 3.026, 5.523], [4.514, 4.423, 8.237], [6.444, 7.229, 3.708], [2.231, 7.687, 7.952], [4.822, 1.774, 0.499], [6.529, 0.727, 6.768], [7.123, 5.896, 1.526], [10.578, 0.939, 1.767], [0.168, 4.521, 5.561], [2.561, 5.295, 6.755], [8.835, 0.153, 3.308], [0.697, 6.978, 3.831], [2.582, 0.245, 1.021], [4.888, 1.95, 8.673], [8.9, 1.197, 8.629], [3.663, 4.108, 1.829], [1.195, 5.641, 8.925], [1.012, 7.794, 10.531], [5.379, 5.759, 6.154], [4.341, 7.085, 9.143], [10.646, 9.142, 8.211], [3.156, 4.885, 10.201], [6.495, 10.477, 9.104], [8.753, 6.466, 4.137], [2.47, 2.572, 10.429], [2.786, 3.707, 4.29], [7.387, 2.36, 10.054], [4.564, 6.843, 1.403], [9.375, 7.104, 9.413], [8.669, 1.598, 5.471], [7.757, 5.759, 6.456], [1.272, 0.06, 3.896], [7.784, 9.068, 2.148], [5.103, 5.139, 3.612], [10.771, 2.194, 3.996], [10.515, 2.779, 0.122], [7.156, 6.023, 8.827], [0.263, 10.292, 0.071], [6.939, 3.241, 7.372], [9.961, 3.785, 8.142], [10.544, 8.878, 2.382], [1.431, 2.683, 1.98], [2.697, 10.637, 7.611], [4.927, 8.899, 6.796], [4.745, 9.592, 0.212], [8.386, 2.542, 1.844], [6.781, 7.922, 10.641], [10.355, 6.544, 7.189], [6.651, 0.429, 1.378]], "Ta": [[3.105, 8.993, 6.936], [10.055, 10.565, 9.22], [8.055, 7.242, 2.551], [7.005, 2.347, 5.549], [4.257, 3.18, 9.948]], "Ti": [[1.165, 1.231, 0.366], [0.873, 8.931, 4.053], [6.264, 4.976, 7.591], [0.882, 7.432, 1.504], [4.277, 0.273, 1.479], [4.573, 3.107, 3.638], [3.086, 5.819, 8.542], [1.902, 1.784, 3.831], [6.645, 1.361, 8.539], [0.508, 4.742, 7.335], [6.637, 5.722, 4.838], [8.532, 6.94, 7.637], [0.427, 7.404, 8.84], [5.348, 5.07, 1.749], [6.768, 2.296, 1.032], [8.182, 6.212, 10.546], [6.889, 10.483, 3.395], [10.418, 5.575, 4.212], [9.254, 2.993, 9.596], [2.119, 4.145, 0.942], [4.96, 7.82, 10.654], [1.504, 1.304, 7.329], [10.127, 2.797, 2.223], [9.571, 10.199, 1.624], [10.079, 0.58, 4.776], [3.116, 3.587, 6.082]]}}, "structure_relaxed_by_dft": {"cubic_cell_side_angstrom": 10.775, "positions_angstrom": {"Bi": [[4.132, 7.885, 3.401]], "Ga": [[6.838, 9.831, 0.026], [6.62, 9.639, 6.686]], "O": [[2.408, 1.753, 5.646], [0.748, 1.072, 9.126], [5.983, 3.317, 2.379], [10.283, 9.412, 5.014], [8.706, 10.062, 10.643], [10.186, 4.52, 2.797], [9.404, 6.912, 1.222], [4.978, 9.819, 2.887], [1.796, 3.149, 7.54], [2.242, 8.34, 2.33], [2.485, 8.779, 5.199], [6.28, 1.372, 4.028], [6.977, 9.582, 4.874], [1.328, 5.686, 1.399], [0.065, 0.732, 6.53], [3.693, 1.546, 3.057], [7.927, 8.575, 7.378], [7.284, 3.986, 4.651], [8.673, 4.558, 10.434], [5.671, 4.175, 0.069], [4.844, 3.008, 5.503], [4.541, 4.438, 8.268], [6.43, 7.231, 3.691], [2.225, 7.672, 7.937], [4.815, 1.786, 0.51], [6.518, 0.736, 6.754], [7.137, 5.907, 1.527], [10.595, 0.946, 1.775], [0.188, 4.505, 5.565], [2.587, 5.284, 6.75], [8.842, 0.158, 3.3], [0.684, 6.975, 3.859], [2.582, 0.252, 1.019], [4.874, 1.946, 8.674], [8.884, 1.209, 8.637], [3.672, 4.113, 1.838], [1.194, 5.63, 8.912], [1.021, 7.791, 10.52], [5.371, 5.74, 6.152], [4.342, 7.094, 9.13], [10.658, 9.135, 8.212], [3.152, 4.893, 10.199], [6.488, 10.461, 9.089], [8.748, 6.459, 4.149], [2.464, 2.584, 10.427], [2.776, 3.712, 4.262], [7.352, 2.356, 10.05], [4.574, 6.857, 1.404], [9.38, 7.097, 9.42], [8.681, 1.602, 5.452], [7.749, 5.772, 6.455], [1.265, 0.046, 3.885], [7.765, 9.077, 2.135], [5.098, 5.14, 3.611], [0.006, 2.199, 3.996], [10.515, 2.778, 0.122], [7.161, 6.017, 8.832], [0.254, 10.286, 0.065], [6.944, 3.236, 7.368], [9.949, 3.784, 8.153], [10.522, 8.881, 2.393], [1.441, 2.692, 1.976], [2.701, 10.641, 7.599], [4.94, 8.875, 6.794], [4.761, 9.593, 0.235], [8.393, 2.541, 1.823], [6.779, 7.904, 10.624], [10.344, 6.534, 7.188], [6.639, 0.433, 1.383]], "Ta": [[3.117, 8.989, 6.937], [10.035, 10.559, 9.208], [8.067, 7.254, 2.568], [7.009, 2.329, 5.543], [4.255, 3.19, 9.952]], "Ti": [[1.163, 1.229, 0.356], [0.886, 8.925, 4.054], [6.277, 4.966, 7.588], [0.861, 7.437, 1.489], [4.272, 0.287, 1.5], [4.571, 3.107, 3.615], [3.097, 5.819, 8.533], [1.882, 1.792, 3.822], [6.628, 1.36, 8.538], [0.509, 4.716, 7.347], [6.633, 5.718, 4.839], [8.535, 6.939, 7.64], [0.434, 7.399, 8.825], [5.37, 5.083, 1.751], [6.763, 2.292, 1.035], [8.178, 6.22, 10.543], [6.892, 10.469, 3.4], [10.418, 5.568, 4.227], [9.237, 2.993, 9.608], [2.127, 4.155, 0.951], [4.956, 7.824, 10.646], [1.499, 1.305, 7.333], [10.13, 2.801, 2.208], [9.574, 10.205, 1.618], [10.089, 0.559, 4.769], [3.11, 3.585, 6.05]]}}, "run_times": ["melt and quench on the learned potential PET-MAD-S 1.6 (with VASP's single points, to correct its pressure), 6 runs (97 to 103 atoms): 7,560 to 10,864 s each on 4 vCPUs (AMD EPYC).", "r²SCAN+rVV10 relaxation in VASP, 6 runs (97 to 103 atoms): 435 to 2,698 s each on 16 vCPUs (AMD EPYC, Intel Xeon).", "r²SCAN response to a field in VASP, 4 runs (99 to 103 atoms): 1,621 to 2,320 s each on 16 vCPUs (AMD EPYC).", "r²SCAN response to a field in VASP (again, by damped steps, as the Born charges had missed their sum rule), 2 runs (99 to 103 atoms): 2,495 to 3,866 s each on 16 vCPUs (AMD EPYC, Intel Xeon).", "r²SCAN+rVV10 force constants in VASP, 4 runs (99 to 103 atoms): 944 to 4,418 s each on 16 vCPUs (AMD EPYC, Intel Xeon).", "r²SCAN+rVV10 elastic constants in VASP, 6 runs (97 to 103 atoms): 1,710 to 2,871 s each on 16 vCPUs (AMD EPYC, Intel Xeon).", "HSE06 levels in VASP, 4 runs (99 to 103 atoms): 256 to 442 s each on 16 vCPUs (AMD EPYC, Intel Xeon).", "r²SCAN optical spectrum in VASP, 4 runs (99 to 103 atoms): 621 to 1,063 s each on 16 vCPUs (AMD EPYC, Intel Xeon)."]}